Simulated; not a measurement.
{"formula": "Sc3Pt2Zn", "space_group": "P-3m1", "property": "electric field gradients and quadrupole couplings", "method": {"name": "r²SCAN", "program": "dft", "known_error": "These runs use's own PAW data, which differ from the ground state's."}, "notes": ["The gradients are for atoms at rest. Vzz is the tensor's principal value of largest size. A coupling is the size of eQVzz/h, for the isotope's tabulated quadrupole moment Q (Stone, IAEA, INDC(NDS)-0833, 2021). A site's number counts its element's sites in the structure's order.", "Spin–orbit coupling is left out, which can move the gradients at and beside Pt. In our tests it moved some heavy elements' by next to nothing, and Bi's in Bi₂Se₃ by over half.", "We haven't compared a gradient at Pt with measurement, so the known error doesn't cover it."], "caution": "Some of these results are doubtful; see the notes after them.", "values": {"sites": {"Sc1": {"Vzz_1e21_V_per_m2": -0.02}, "Sc2": {"Vzz_1e21_V_per_m2": 0.03}, "Pt": {"Vzz_1e21_V_per_m2": 6.92, "asymmetry": 0.0, "Vzz_axis": "along c (towards a neighbouring Sc)"}, "Zn": {"Vzz_1e21_V_per_m2": -1.64, "asymmetry": 0.0, "isotope": "67Zn", "quadrupole_coupling_size_MHz": 4.84, "highest_NQR_line_MHz": 1.45}}}, "structure": {"cell": {"a": 4.65, "c": 5.753}, "sites": [["Sc", "1a", 0, 0, 0], ["Sc", "2d", "1/3", "2/3", 0.3206], ["Pt", "2d", "1/3", "2/3", 0.7968], ["Zn", "1b", 0, 0, 0.5]], "relaxed_in": "r²SCAN", "starting_structure": "a guess, made by putting other elements into another crystal's structure, and relaxing or resizing it with learned potentials"}, "ground_state": {"method": "r²SCAN", "program": "dft", "energy_above_hull_meV_per_atom": 0, "magnetic_order": "none"}, "notes_on_the_results": {"notes": ["By Löwdin's projections in the DFT code, Pt's d orbitals hold 9.04 electrons, and dxy + dx²−y² − (dxz + dyz)/2 − dz² is −0.01, with z along the axis of Vzz. These counts move charge from anions to cations, so they compare only between sites with like neighbours, and to about 0.03 electron. A positive imbalance makes Vzz more positive, but uneven p orbitals, which aren't counted, often outweigh it.", "The gradient at Pt is what is left of large parts that cancel.", "At Sc1, Sc2 and Zn, a coarser mesh of k-points may change the gradient by up to a quarter, or by 0.04 × 10²¹ V/m² where it is small.", "At Sc1 the asymmetry comes out as 0.00, and 45Sc's coupling and highest NQR line as 0.106 and 0.023 MHz. Only Vzz is given as a value, and it shows only that the gradient is near zero, since in a metal so small a one may be mostly the k-mesh's noise.", "At Sc2 the asymmetry comes out as 0.00, and 45Sc's coupling and highest NQR line as 0.178 and 0.038 MHz. Only Vzz is given as a value, and it shows only that the gradient is near zero, since in a metal so small a one may be mostly the k-mesh's noise.", "The remaining notes are on the crystal's structure and ground state.", "Learned potentials relaxed some other structures of this formula and put them higher, and DFT didn't calculate them, so one may still be lower."]}, "run_times": {"this_property": ["r²SCAN single point with electric field gradients (6 atoms, 3,888 k-points): 55 s on 4 vCPUs (Intel Xeon).", "r²SCAN single point with electric field gradients on a coarser k-mesh as a check (6 atoms, 2,112 k-points): 21 s on 4 vCPUs (Intel Xeon).", "r²SCAN single point (6 atoms, 972 k-points): 15 s on 4 vCPUs (AMD EPYC).", "Together these used 6.1 vCPU-minutes."]}}